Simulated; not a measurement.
{"formula": "Nd2Fe15Al2", "space_group": "R-3m", "property": "orbital make-up of the electronic states", "method": {"name": "r²SCAN, with Löwdin's projections of the states", "program": "our DFT code", "known_error": "In our tests on 61 crystals, our DFT code and VASP agreed within 0.05 eV on a centre and 1 point on a share nine times in ten, but another choice of orbitals often changes a share by 10 to 60% of itself, and typically moves a centre by 0.1 eV, or by 0.3 for an early metal's d and 0.7 for a metal's p."}, "notes": ["Our DFT code projects the states on free atoms' orbitals, made orthogonal by Löwdin's method, and our own script averages over energy, so counts and shares are approximate.", "A shell's centre is the mean energy of the middle 80% of its filled states, over all its element's atoms, and its marks are the means around their 10% and 90% points. Its count includes its share of the bonds, so a formally empty shell has one too.", "Energies are from the Fermi level, and states are counted down to −12 eV, or −17 for Nd 5d and Al 3p. A shell may have gaps between its marks, so its centre is a mean and needn't be a level. Weight in a distant band can pull a mark far out, and the centre too.", "Densities of states are of both spins, and are converged to about 5%, except beside narrow peaks and in dips. Those at the Fermi level are averaged over about 0.1 eV, so beside a steep edge they take in its tail.", "The rest of the states lies in shells that aren't named, such as most elements' outer s, or in no orbital, as between the atoms. Most metals' empty p shells aren't projected on, so their neighbours' counts and shares take in part of that weight.", "The d shell of Nd is wide enough to take in part of the neighbours' states, so its weight in the filled states and at the Fermi level can be too high.", "The remaining notes are on the crystal's structure and ground state.", "Nd is calculated as trivalent, with its 4f electrons held in the core, so their moment and levels are left out. Its PAW file is pslibrary's, regenerated with an added f projector that was set by agreement with VASP.", "r²SCAN puts the magnetic metals Cr, Fe and Co too low in energy beside many of their compounds, so one that has been made can seem unstable, most of all where that element is among its competing phases.", "r²SCAN can give a metal moments that are too large, or that the real one lacks, and can choose the wrong order."], "values": {"filled_shells": {"Nd 5d": {"electrons_per_atom": 2.6, "centre_eV": -2.17, "lower_mark_eV": -4.6, "upper_mark_eV": -0.4}, "Fe 3d": {"electrons_per_atom": 6.7, "centre_eV": -2.46, "lower_mark_eV": -4.3, "upper_mark_eV": -0.7}, "Al 3p": {"electrons_per_atom": 2.6, "centre_eV": -3.76, "lower_mark_eV": -6.5, "upper_mark_eV": -0.9}}, "states_at_the_fermi_level_per_eV_per_atom": 0.79, "mean_states_per_eV_per_atom_in_ranges_from_the_fermi_level": {"−1.5 to 0 eV": 1.24, "−0.3 to 0 eV": 0.8, "0 to 0.3 eV": 0.62, "0 to 1.5 eV": 0.71}, "shares_at_the_fermi_level_percent": {"Fe 3d": 71, "Nd 5d": 8, "Al 3p": 4, "the rest": 18}, "states_at_the_fermi_level_per_eV_per_atom_of_its_element": {"Nd 5d": 0.57, "Fe 3d": 0.71, "Al 3p": 0.28}}, "structure": {"cell": {"a": 8.656, "c": 12.656}, "sites": [["Nd", "6c", 0, 0, 0.3472], ["Fe", "9d", 0.5, 0, 0.5], ["Fe", "18f", 0.2889, 0, 0], ["Fe", "18h", 0.1657, 0.8343, 0.1757], ["Al", "6c", 0, 0, 0.1024]], "relaxed_in": "r²SCAN", "starting_structure": "a calculated one from the Materials Project"}, "ground_state": {"method": "r²SCAN", "program": "our DFT code", "energy_above_hull_meV_per_atom": 102, "magnetic_order_without_4f_moments": "ferromagnetic"}, "notes_on_the_results": {"notes": ["Within 1.5 eV of the Fermi level the density of states, per eV and atom and averaged over about 0.1 eV, is highest (1.65) at −1.15 eV. Within 1.5 eV of the Fermi level it is lowest (0.54) at +0.15 eV."]}, "run_times": {"this_property": ["Our DFT code, r²SCAN single point with density of states (19 atoms, 6×6×6 k-mesh, 10×10×10 k-mesh for the density of states, spin-polarised): 1.8 min on 16 vCPUs (AMD EPYC)."]}}